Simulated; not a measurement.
{"formula": "Ti7Nb3Ga3Sb3", "space_group": "P-62m", "property": "electric field gradients and quadrupole couplings", "method": {"name": "r²SCAN", "program": "dft", "known_error": "In our tests on 74 crystals, none a known magnet or with a U, 83 quadrupole couplings lay typically 10% from the measured ones, but small ones can be far off, and in four salts with nearly degenerate d orbitals Fe's Mössbauer splittings were mostly 1.6 to 3 times too large."}, "notes": ["The gradients are for atoms at rest. Vzz is the tensor's principal value of largest size. A coupling is the size of eQVzz/h, for the isotope's tabulated quadrupole moment Q (Stone, IAEA, INDC(NDS)-0833, 2021). A site's number counts its element's sites in the structure's order.", "Spin–orbit coupling is left out, which can move the gradients at and beside Sb. In our tests it moved some heavy elements' by next to nothing, and Bi's in Bi₂Se₃ by over half.", "The gradients are those of the magnetic state, whose order, uneven filling of the orbitals or slight distortion can give a site a gradient or an asymmetry that the structure's symmetry forbids. Where it makes a site's atoms differ, the largest is given. An NQR line leaves out the hyperfine field of that order, which would split it.", "The remaining notes are on the crystal's structure and ground state.", "r²SCAN can give a metal moments that are too large, or that the real one lacks, and can choose the wrong order."], "caution": "Some of these results are doubtful; see the notes after them.", "structure": {"cell": {"a": 7.847, "c": 5.287}, "sites": [["Ti", "3f", 0.217, 0, 0], ["Ti", "4h", "1/3", "2/3", 0.2619], ["Nb", "3g", 0.7451, 0, 0.5], ["Ga", "3g", 0.3873, 0, 0.5], ["Sb", "3f", 0.5937, 0, 0]], "relaxed_in": "r²SCAN", "starting_structure": "a calculated one, made by putting other elements into a structure from the Materials Project or the Crystallography Open Database and relaxing it with the learned potential PET-OMat"}, "values": {"sites": {"Ti1": {"Vzz_1e21_V_per_m2": 2.05, "asymmetry": 0.21, "isotope": "49Ti", "quadrupole_coupling_size_MHz": 12.2, "highest_NQR_line_MHz": 2.61}, "Ti2": {"Vzz_1e21_V_per_m2": -1.94, "asymmetry": 0.0, "isotope": "49Ti", "quadrupole_coupling_size_MHz": 11.6, "highest_NQR_line_MHz": 2.49}, "Nb": {"Vzz_1e21_V_per_m2": -5.5, "asymmetry": 0.1, "isotope": "93Nb", "quadrupole_coupling_size_MHz": 42.5, "highest_NQR_line_MHz": 7.08}, "Ga": {"Vzz_1e21_V_per_m2": 9.85, "asymmetry": 0.46, "isotope": "69Ga", "quadrupole_coupling_size_MHz": 40.7, "highest_NQR_line_MHz": 21.1}, "Sb": {"Vzz_1e21_V_per_m2": -12.7, "asymmetry": 0.46, "Vzz_axis": "at right angles to c", "isotope": "121Sb", "quadrupole_coupling_size_MHz": 167, "highest_NQR_line_MHz": 48.1}}}, "ground_state": {"method": "r²SCAN", "program": "dft", "energy_above_hull_meV_per_atom": 77, "magnetic_order": "antiferromagnetic", "kind_of_order_is_decided_in_this_method": false}, "notes_on_the_results": {"notes": ["By Löwdin's projections, Sb's p orbital along the axis of Vzz holds 1.30 electrons, and the two across it 1.19 each on average. These counts move charge from anions to cations, so they compare only between sites with like neighbours, and to about 0.03 electron. In our tests an imbalance of under 0.2 electron followed the gradient poorly.", "At Ti1, Ti2, Nb and Ga, a coarser mesh of k-points may change the gradient by up to a quarter, or by 0.04 × 10²¹ V/m² where it is small.", "The remaining notes are on the crystal's structure and ground state.", "The magnetic order is undecided, since the lowest states are too close to rank with confidence."]}, "run_times": {"this_property": ["r²SCAN single point with electric field gradients, 2 runs (32 atoms, spin-polarised): 73 s (108 k-points) and 1.7 min (245 k-points) on 16 vCPUs (AMD EPYC).", "r²SCAN single point (32 atoms, 245 k-points, spin-polarised): 1.9 min on 16 vCPUs (AMD EPYC).", "Together these used 77 vCPU-minutes."]}}